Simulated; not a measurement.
{"formula": "Hf2Zn3Al", "space_group": "P6_3/mmc", "property": "electric field gradients and quadrupole couplings", "method": {"name": "r²SCAN", "program": "dft", "known_error": "In our tests on 74 crystals, none a known magnet or with a U, 83 quadrupole couplings lay typically 10% from the measured ones, but small ones can be far off, and in four salts with nearly degenerate d orbitals Fe's Mössbauer splittings were mostly 1.6 to 3 times too large."}, "notes": ["The gradients are for atoms at rest. Vzz is the tensor's principal value of largest size. A coupling is the size of eQVzz/h, for the isotope's tabulated quadrupole moment Q (Stone, IAEA, INDC(NDS)-0833, 2021).", "Spin–orbit coupling is left out, which can move the gradients at and beside Hf. In our tests it moved some heavy elements' by next to nothing, and Bi's in Bi₂Se₃ by over half.", "The gradients are those of the magnetic state, whose order, uneven filling of the orbitals or slight distortion can give a site a gradient or an asymmetry that the structure's symmetry forbids. Where it makes a site's atoms differ, the largest is given. An NQR line leaves out the hyperfine field of that order, which would split it.", "The remaining notes are on the crystal's structure and ground state.", "r²SCAN can give a metal moments that are too large, or that the real one lacks, and can choose the wrong order."], "caution": "Some of these results are doubtful; see the notes after them.", "values": {"sites": {"Hf": {"Vzz_1e21_V_per_m2": 0.63, "asymmetry": 0.0, "isotope": "177Hf", "quadrupole_coupling_size_MHz": 51.7, "highest_NQR_line_MHz": 11.1}, "Zn": {"Vzz_1e21_V_per_m2": 3.56, "asymmetry": 0.2, "isotope": "67Zn", "quadrupole_coupling_size_MHz": 10.5, "highest_NQR_line_MHz": 3.12}, "Al": {"Vzz_1e21_V_per_m2": 1.47, "asymmetry": 0.0, "Vzz_axis": "along c", "isotope": "27Al", "quadrupole_coupling_size_MHz": 5.2, "highest_NQR_line_MHz": 1.56}}}, "structure": {"cell": {"a": 5.202, "c": 8.351}, "sites": [["Hf", "4f", "1/3", "2/3", 0.0654], ["Zn", "6h", 0.8267, 0.6534, 0.25], ["Al", "2a", 0, 0, 0]], "relaxed_in": "r²SCAN", "starting_structure": "a calculated one from the Open Quantum Materials Database"}, "ground_state": {"method": "r²SCAN", "program": "dft", "energy_above_hull_meV_per_atom": 1, "magnetic_order": "ferromagnetic", "kind_of_order_is_decided_in_this_method": false}, "notes_on_the_results": {"notes": ["By Löwdin's projections, Al's p orbital along the axis of Vzz holds 1.04 electrons, and the two across it 1.06 each on average. These counts move charge from anions to cations, so they compare only between sites with like neighbours, and to about 0.03 electron. In our tests an imbalance of under 0.2 electron followed the gradient poorly.", "At Hf and Zn, a coarser mesh of k-points may change the gradient by up to a quarter, or by 0.04 × 10²¹ V/m² where it is small.", "The remaining notes are on the crystal's structure and ground state.", "The magnetic order is undecided, since the lowest states are too close to rank with confidence."]}, "run_times": {"this_property": ["r²SCAN single point with electric field gradients, 2 runs (12 atoms, spin-polarised): 20 s (600 k-points) and 60 s (1,152 k-points) on 16 vCPUs.", "r²SCAN single point (12 atoms, 864 k-points, spin-polarised): 75 s on 16 vCPUs (Intel Xeon).", "Together these used 41 vCPU-minutes."]}}